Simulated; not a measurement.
{"series": "A metal's adatom takes a ligand from the terrace and desorbs (the metal and its face: Nb on Nb(110); the element that it takes: Br; the atoms of that element that it already has: 4; its other ligands, which are O atoms: 0)", "what_changes": "the atoms of that element on the cell's terrace", "about": "These values are gathered from the members' own records, and the series may have further members that aren't given here. A pair of members is compared in the methods that have both. The methods disagree on it if two put it in opposite orders, each by more than any stated margin, and it's otherwise too close to tell if one is within that margin. Signs are counted likewise. A percentage is null where the mean size is within the margin. Agreement between methods doesn't show that they're right.", "quantities": [{"quantity": "the reaction energy of the ligand's uptake, to the lowest adsorbed product found, in eV", "methods_and_checks": ["Plane-wave PAW DFT on slabs in the DFT code, with no zero-point terms. A learned potential proposed the structures, r²SCAN+rVV10 converged them, and any other method is a single point on those. This sort of step hasn't been checked against measurements. In a related check of 14 measured bonds of H, O, Cl and I atoms to metals, r²SCAN+rVV10 overbound by a mean 12% (28% in the four with a halogen), where RPBE erred by 5%. RPBE has no dispersion term, so can put a state that dispersion binds, as it does a large adsorbed molecule, far too high. The methods' agreement is therefore also counted without it."], "members": [{"member": "1", "note": "Its own record lists a doubt. One of its adsorbed product's ligands still sits in a hollow of the terrace.", "r²SCAN+rVV10": 0.94, "rev-vdW-DF2": 0.85, "RPBE": 0.65}, {"member": "4", "note": "Its own record lists a doubt. One of its adsorbed product's ligands still sits in a hollow of the terrace.", "r²SCAN+rVV10": 0.85, "rev-vdW-DF2": 0.7, "RPBE": 0.35}], "agreement": {"margin": 0.03, "all methods but RPBE": {"on_each_member's_sign": {"agree": 2, "disagree": 0}, "on_each_pair's_order": {"agree": 1, "disagree": 0}}, "all methods": {"on_each_member's_sign": {"agree": 2, "disagree": 0}, "on_each_pair's_order": {"agree": 1, "disagree": 0}}, "rev-vdW-DF2 against r²SCAN+rVV10": {"on_each_member's_sign": {"agree": 2, "disagree": 0}, "on_each_pair's_order": {"agree": 1, "disagree": 0}, "mean_difference": -0.12, "mean_absolute_difference_as_percent_of_the_mean_size": 13.4, "mean_absolute_difference_in_changes_between_members_as_percent_of_their_mean_size": 66.7}, "RPBE against r²SCAN+rVV10": {"on_each_member's_sign": {"agree": 2, "disagree": 0}, "on_each_pair's_order": {"agree": 1, "disagree": 0}, "mean_difference": -0.395, "mean_absolute_difference_as_percent_of_the_mean_size": 44.1, "mean_absolute_difference_in_changes_between_members_as_percent_of_their_mean_size": 233.3}}}, {"quantity": "the desorption energy of the lowest adsorbed product found, in eV", "methods_and_checks": ["Plane-wave PAW DFT on slabs in the DFT code, with no zero-point terms. A learned potential proposed the structures, r²SCAN+rVV10 converged them, and any other method is a single point on those. This sort of step hasn't been checked against measurements. In a related check of 14 measured bonds of H, O, Cl and I atoms to metals, r²SCAN+rVV10 overbound by a mean 12% (28% in the four with a halogen), where RPBE erred by 5%. RPBE has no dispersion term, so can put a state that dispersion binds, as it does a large adsorbed molecule, far too high. The methods' agreement is therefore also counted without it."], "members": [{"member": "1", "note": "Its own record lists a doubt. One of its adsorbed product's ligands still sits in a hollow of the terrace.", "r²SCAN+rVV10": 7.67, "rev-vdW-DF2": 6.73, "RPBE": 4.54}, {"member": "4", "note": "Its own record lists a doubt. One of its adsorbed product's ligands still sits in a hollow of the terrace.", "r²SCAN+rVV10": 7.1, "rev-vdW-DF2": 6.25, "RPBE": 3.89}], "agreement": {"margin": 0.03, "all methods but RPBE": {"on_each_member's_sign": {"agree": 2, "disagree": 0}, "on_each_pair's_order": {"agree": 1, "disagree": 0}}, "all methods": {"on_each_member's_sign": {"agree": 2, "disagree": 0}, "on_each_pair's_order": {"agree": 1, "disagree": 0}}, "rev-vdW-DF2 against r²SCAN+rVV10": {"on_each_member's_sign": {"agree": 2, "disagree": 0}, "on_each_pair's_order": {"agree": 1, "disagree": 0}, "mean_difference": -0.895, "mean_absolute_difference_as_percent_of_the_mean_size": 12.1, "mean_absolute_difference_in_changes_between_members_as_percent_of_their_mean_size": 15.8}, "RPBE against r²SCAN+rVV10": {"on_each_member's_sign": {"agree": 2, "disagree": 0}, "on_each_pair's_order": {"agree": 1, "disagree": 0}, "mean_difference": -3.17, "mean_absolute_difference_as_percent_of_the_mean_size": 42.9, "mean_absolute_difference_in_changes_between_members_as_percent_of_their_mean_size": 14.0}}}, {"quantity": "the reaction energy, to the product in the gas, in eV", "methods_and_checks": ["Plane-wave PAW DFT on slabs in the DFT code, with no zero-point terms. A learned potential proposed the structures, r²SCAN+rVV10 converged them, and any other method is a single point on those. This sort of step hasn't been checked against measurements. In a related check of 14 measured bonds of H, O, Cl and I atoms to metals, r²SCAN+rVV10 overbound by a mean 12% (28% in the four with a halogen), where RPBE erred by 5%. RPBE has no dispersion term, so can put a state that dispersion binds, as it does a large adsorbed molecule, far too high. The methods' agreement is therefore also counted without it."], "members": [{"member": "1", "note": "Its own record lists a doubt. One of its adsorbed product's ligands still sits in a hollow of the terrace.", "r²SCAN+rVV10": 8.61, "rev-vdW-DF2": 7.58, "RPBE": 5.19}, {"member": "4", "note": "Its own record lists a doubt. One of its adsorbed product's ligands still sits in a hollow of the terrace.", "r²SCAN+rVV10": 7.95, "rev-vdW-DF2": 6.95, "RPBE": 4.24}], "agreement": {"margin": 0.03, "all methods but RPBE": {"on_each_member's_sign": {"agree": 2, "disagree": 0}, "on_each_pair's_order": {"agree": 1, "disagree": 0}}, "all methods": {"on_each_member's_sign": {"agree": 2, "disagree": 0}, "on_each_pair's_order": {"agree": 1, "disagree": 0}}, "rev-vdW-DF2 against r²SCAN+rVV10": {"on_each_member's_sign": {"agree": 2, "disagree": 0}, "on_each_pair's_order": {"agree": 1, "disagree": 0}, "mean_difference": -1.01, "mean_absolute_difference_as_percent_of_the_mean_size": 12.3, "mean_absolute_difference_in_changes_between_members_as_percent_of_their_mean_size": 4.5}, "RPBE against r²SCAN+rVV10": {"on_each_member's_sign": {"agree": 2, "disagree": 0}, "on_each_pair's_order": {"agree": 1, "disagree": 0}, "mean_difference": -3.56, "mean_absolute_difference_as_percent_of_the_mean_size": 43.1, "mean_absolute_difference_in_changes_between_members_as_percent_of_their_mean_size": 43.9}}}]}